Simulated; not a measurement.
{"series": "the reactions of one O vacancy (at O114, a vacancy of O) in a stack of monoclinic HfO₂(001) on amorphous SiO₂, by the reagent", "what_changes": "the reagent", "about": "These values are gathered from the members' own records, and the series may have further members that aren't given here. A pair of members is compared in the methods that have both. The methods disagree on it if two put it in opposite orders, each by more than any stated margin, and it's otherwise too close to tell if one is within that margin. Signs are counted likewise. A percentage is null where the mean size is within the margin. Agreement between methods doesn't show that they're right.", "quantities": [{"quantity": "the barrier from the start, in eV", "methods_and_checks": ["Plane-wave PAW DFT, with waves that fade out about a cutoff of 510 eV and end at 561, the one k-point (¼, ¼, ¼) and 0.01 eV of Gaussian smearing. A learned potential proposed each route, and r²SCAN and HSE06 each relaxed its ends and its elastic band, unless a member's note says otherwise. The other hybrids are single points on HSE06's path, and the other functionals on r²SCAN's. Each member has its own lowest route, so the partner atoms can differ, as well as what the series changes. A route has a start and an end. Each is this route's own local minimum, with the reactants or the products side by side, and their lowest form can lie well under it. Against 10 measured activation energies of H₂'s reaction with dangling bonds and of the H's loss, with zero-point terms, HSE06 was 0.35 eV off on average (16% of their size). That missed our marks, but beat predicting no change between like cases. The others' mean misses were: HISS 0.36 eV (17%), r²SCAN 0.39 eV (18%). At the Si and Ge of a channel, its barriers counted from H₂ in the gas were on average 0.33 eV too low (21%), and its energies to free an H atom 0.48 eV too high (18%). Some of the measured barriers count from H₂ dissolved in the oxide, which could move that first error by 0.1 eV (6%) either way. Those are all in Si, SiGe, SiC or SiO₂, and no other material's, passivant's or step's energy was checked."], "members": [{"member": "H that leaves", "note": "The step is H in the O vacancy → the vacancy + H on a nearby anion, in a cell of charge +1.", "HSE06": 3.04, "HISS": 3.26, "r²SCAN": 3.11}, {"member": "a proton that strips its H", "note": "The step is H in the O vacancy + H on a nearby anion → the vacancy + H₂, in a cell of charge +2. The two paths differ in whether Hf29–H269 changes, so some of the functionals' spread may come from that.", "HSE06": 1.18, "HISS": 1.27, "r²SCAN": 1.06}], "agreement": {"margin": 0.05, "all methods": {"on_each_member's_sign": {"agree": 2, "disagree": 0}, "on_each_pair's_order": {"agree": 1, "disagree": 0}}, "HISS against HSE06": {"on_each_member's_sign": {"agree": 2, "disagree": 0}, "on_each_pair's_order": {"agree": 1, "disagree": 0}, "mean_difference": 0.155, "mean_absolute_difference_as_percent_of_the_mean_size": 7.3, "mean_absolute_difference_in_changes_between_members_as_percent_of_their_mean_size": 7.0}, "r²SCAN against HSE06": {"on_each_member's_sign": {"agree": 2, "disagree": 0}, "on_each_pair's_order": {"agree": 1, "disagree": 0}, "mean_difference": -0.025, "mean_absolute_difference_as_percent_of_the_mean_size": 4.5, "mean_absolute_difference_in_changes_between_members_as_percent_of_their_mean_size": 10.2}}}, {"quantity": "the reverse barrier, in eV", "methods_and_checks": ["Plane-wave PAW DFT, with waves that fade out about a cutoff of 510 eV and end at 561, the one k-point (¼, ¼, ¼) and 0.01 eV of Gaussian smearing. A learned potential proposed each route, and r²SCAN and HSE06 each relaxed its ends and its elastic band, unless a member's note says otherwise. The other hybrids are single points on HSE06's path, and the other functionals on r²SCAN's. Each member has its own lowest route, so the partner atoms can differ, as well as what the series changes. A route has a start and an end. Each is this route's own local minimum, with the reactants or the products side by side, and their lowest form can lie well under it. Against 10 measured activation energies of H₂'s reaction with dangling bonds and of the H's loss, with zero-point terms, HSE06 was 0.35 eV off on average (16% of their size). That missed our marks, but beat predicting no change between like cases. The others' mean misses were: HISS 0.36 eV (17%), r²SCAN 0.39 eV (18%). At the Si and Ge of a channel, its barriers counted from H₂ in the gas were on average 0.33 eV too low (21%), and its energies to free an H atom 0.48 eV too high (18%). Some of the measured barriers count from H₂ dissolved in the oxide, which could move that first error by 0.1 eV (6%) either way. Those are all in Si, SiGe, SiC or SiO₂, and no other material's, passivant's or step's energy was checked."], "members": [{"member": "H that leaves", "note": "The step is H in the O vacancy → the vacancy + H on a nearby anion, in a cell of charge +1.", "HSE06": 0.86, "HISS": 0.98, "r²SCAN": 0.8}, {"member": "a proton that strips its H", "note": "The step is H in the O vacancy + H on a nearby anion → the vacancy + H₂, in a cell of charge +2. The two paths differ in whether Hf29–H269 changes, so some of the functionals' spread may come from that.", "HSE06": 0.68, "HISS": 0.74, "r²SCAN": 0.64}], "agreement": {"margin": 0.05, "all methods": {"on_each_member's_sign": {"agree": 2, "disagree": 0}, "on_each_pair's_order": {"agree": 1, "disagree": 0}}, "HISS against HSE06": {"on_each_member's_sign": {"agree": 2, "disagree": 0}, "on_each_pair's_order": {"agree": 1, "disagree": 0}, "mean_difference": 0.09, "mean_absolute_difference_as_percent_of_the_mean_size": 11.7, "mean_absolute_difference_in_changes_between_members_as_percent_of_their_mean_size": 33.3}, "r²SCAN against HSE06": {"on_each_member's_sign": {"agree": 2, "disagree": 0}, "on_each_pair's_order": {"agree": 1, "disagree": 0}, "mean_difference": -0.05, "mean_absolute_difference_as_percent_of_the_mean_size": 6.5, "mean_absolute_difference_in_changes_between_members_as_percent_of_their_mean_size": 11.1}}}, {"quantity": "the reaction energy, in eV", "methods_and_checks": ["Plane-wave PAW DFT, with waves that fade out about a cutoff of 510 eV and end at 561, the one k-point (¼, ¼, ¼) and 0.01 eV of Gaussian smearing. A learned potential proposed each route, and r²SCAN and HSE06 each relaxed its ends and its elastic band, unless a member's note says otherwise. The other hybrids are single points on HSE06's path, and the other functionals on r²SCAN's. Each member has its own lowest route, so the partner atoms can differ, as well as what the series changes. A route has a start and an end. Each is this route's own local minimum, with the reactants or the products side by side, and their lowest form can lie well under it. Against 10 measured activation energies of H₂'s reaction with dangling bonds and of the H's loss, with zero-point terms, HSE06 was 0.35 eV off on average (16% of their size). That missed our marks, but beat predicting no change between like cases. The others' mean misses were: HISS 0.36 eV (17%), r²SCAN 0.39 eV (18%). At the Si and Ge of a channel, its barriers counted from H₂ in the gas were on average 0.33 eV too low (21%), and its energies to free an H atom 0.48 eV too high (18%). Some of the measured barriers count from H₂ dissolved in the oxide, which could move that first error by 0.1 eV (6%) either way. Those are all in Si, SiGe, SiC or SiO₂, and no other material's, passivant's or step's energy was checked."], "members": [{"member": "H that leaves", "note": "The step is H in the O vacancy → the vacancy + H on a nearby anion, in a cell of charge +1.", "HSE06": 2.18, "HISS": 2.28, "r²SCAN": 2.31}, {"member": "a proton that strips its H", "note": "The step is H in the O vacancy + H on a nearby anion → the vacancy + H₂, in a cell of charge +2. The two paths differ in whether Hf29–H269 changes, so some of the functionals' spread may come from that.", "HSE06": 0.5, "HISS": 0.53, "r²SCAN": 0.41}], "agreement": {"margin": 0.05, "all methods": {"on_each_member's_sign": {"agree": 2, "disagree": 0}, "on_each_pair's_order": {"agree": 1, "disagree": 0}}, "HISS against HSE06": {"on_each_member's_sign": {"agree": 2, "disagree": 0}, "on_each_pair's_order": {"agree": 1, "disagree": 0}, "mean_difference": 0.065, "mean_absolute_difference_as_percent_of_the_mean_size": 4.9, "mean_absolute_difference_in_changes_between_members_as_percent_of_their_mean_size": 4.2}, "r²SCAN against HSE06": {"on_each_member's_sign": {"agree": 2, "disagree": 0}, "on_each_pair's_order": {"agree": 1, "disagree": 0}, "mean_difference": 0.02, "mean_absolute_difference_as_percent_of_the_mean_size": 8.2, "mean_absolute_difference_in_changes_between_members_as_percent_of_their_mean_size": 13.1}}}]}